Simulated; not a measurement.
{"formula": "V5W5Mo2", "space_group": "C2/m", "property": "relaxed structure and formation energy", "method": {"name": "r²SCAN", "program": "our DFT code", "known_error": "On alloys and other crystals with few anions or none in our tests, it missed measured formation enthalpies by 0.05 eV per atom and volumes by 1.5% on average. Its competing phases and elements may have used any of our builds. Put on one zero, their energies agreed within 0.13 meV per atom in nine of ten, but about one magnetic run in fifty ended in another state."}, "notes": ["A learned potential took the relaxation's first steps, and DFT finished it. No distortion of lower symmetry was looked for, except any that an order of spins or orbitals brings, so the crystal may be unstable against one.", "The values with spin–orbit coupling rest on a further run, with no atom moved. All the others leave it out. In our tests on six compounds, our DFT code and VASP differed by 0.01 eV per atom on average in the coupling's effect on the formation energy.", "The hull is built from a list of measured and predicted phases of these elements, in the same method. Most of those were relaxed by a learned potential and then loosely by DFT, which in a few left the potential's cell as it was.", "In our tests the cohesive energies of 22 transition metals missed by 0.4 eV per atom on average, and a compound carries its elements' errors in proportion.", "The states at the Fermi level are averaged over about 0.1 eV.", "A label such as V1 counts that element's sites, in the structure's order.", "The formation energy is relative to bcc V, bcc W and bcc Mo.", "Our list of phases has no other structure of this formula, so none was compared."], "values": {"formation_energy_eV_per_atom": -0.097, "energy_above_hull_meV_per_atom": 10, "cohesive_energy_eV_per_atom": 6.3, "band_gap_eV": 0.0, "states_at_fermi_level_per_eV_per_atom": 0.61, "unenhanced_sommerfeld_coefficient_mJ_per_K2_per_mol_of_atoms": 1.43, "density_g_per_cm3": 12.83, "volume_Å3_per_atom": 14.73, "magnetic_order": "none", "formation_energy_with_spin_orbit_eV_per_atom": -0.086, "band_gap_with_spin_orbit_eV": 0.0, "states_at_fermi_level_with_spin_orbit_per_eV_per_atom": 0.61, "dimensions_of_bonding": 3, "is_polar": false, "nearest_neighbours_Å": {"V–W": 2.64, "V–Mo": 2.66}, "neighbours": {"V1": "10 W (4 at 2.67, 2 at 3.09 and 4 at 3.10 Å), 2 Mo at 2.69 Å and 2 V at 2.71 Å", "V2": "6 W (3 at 2.65 to 2.67 and 3 at 3.07 to 3.09 Å), 2 Mo at 2.66 and 2.67 Å and 6 V (3 at 2.67, 2 at 3.07 and 1 at 3.09 Å)", "V3": "7 W (4 at 2.64 to 2.71 and 3 at 3.09 to 3.10 Å), 3 Mo (2 at 2.67 and 1 at 3.09 Å) and 4 V (1 at 2.67, 1 at 2.71 and 2 at 3.07 Å)", "W1": "8 V (2 at 2.64, 4 at 2.67 and 2 at 3.09 Å), 2 W at 2.67 Å and 4 Mo at 3.08 Å", "W2": "6 V (3 at 2.67 to 2.71 and 3 at 3.09 to 3.10 Å), 5 W (4 at 2.67 to 2.71 and 1 at 3.09 Å) and 3 Mo (1 at 2.68 and 2 at 3.11 Å)", "W3": "8 V (3 at 2.65 to 2.67 and 5 at 3.07 to 3.10 Å), 3 Mo (2 at 2.67 and 1 at 3.09 Å) and 3 W (1 at 2.67, 1 at 2.68 and 1 at 2.71 Å)", "Mo": "6 V (5 at 2.66 to 2.69 and 1 at 3.09 Å) and 8 W (3 at 2.67 to 2.68 and 5 at 3.08 to 3.11 Å)"}, "lowest_mixture_of_other_formulas": [{"formula": "VW2", "space_group": "I4/mmm", "share_of_atoms": 0.625, "formation_energy_eV_per_atom": -0.096, "structure_is_from": "OQMD"}, {"formula": "V3Mo2", "space_group": "R-3m", "share_of_atoms": 0.208, "formation_energy_eV_per_atom": -0.121, "structure_is_by_analogy": true}, {"formula": "VMo", "space_group": "Pm-3m", "share_of_atoms": 0.167, "formation_energy_eV_per_atom": -0.13, "structure_is_from": "OQMD"}], "energy_above_that_mixture_meV_per_atom": 10}, "structure": {"cell": {"a": 9.272, "b": 4.355, "c": 9.295, "beta": 109.64}, "sites": [["V", "2a", 0, 0, 0], ["V", "4i", 0.1665, 0, 0.5002], ["V", "4i", 0.2525, 0, 0.2534], ["W", "2d", 0, 0.5, 0.5], ["W", "4i", 0.3328, 0, 0.9981], ["W", "4i", 0.4142, 0, 0.7474], ["Mo", "4i", 0.0817, 0, 0.7482]], "relaxed_in": "r²SCAN", "before_relaxation": {"source": "a calculated one from the Alexandria database", "space_group": "C2/m", "cell": {"a": 9.308, "b": 4.381, "c": 9.334, "beta": 109.19}, "sites": [["V", "2a", 0, 0, 0], ["V", "4i", 0.1669, 0, 0.4998], ["V", "4i", 0.2517, 0, 0.253], ["W", "2d", 0, 0.5, 0.5], ["W", "4i", 0.3329, 0, 0.9988], ["W", "4i", 0.4142, 0, 0.7475], ["Mo", "4i", 0.0819, 0, 0.748]]}}, "notes_on_the_results": {"notes": ["The relaxed crystal is itself among the listed phases, one from Alexandria.", "No lower state came from starting with parallel or opposed spins."]}, "run_times": {"relaxation_and_ground_state": ["The learned potential PET-OMat, first guess at the structure, which DFT may not use (12 atoms): 9 s on 4 vCPUs (AMD EPYC).", "Our DFT code, r²SCAN single point, 9 runs: from 10 s (12 atoms, 192 k-points, light settings) to 60 s (24 atoms, 96 k-points, spin-polarised, light settings) on 4 vCPUs, summing to 4.8 min.", "Our DFT code, r²SCAN single point, 2 runs (12 atoms): 9 s (192 k-points, spin-polarised, light settings) and 26 s (540 k-points) on 16 vCPUs (AMD EPYC).", "Our DFT code, r²SCAN relaxation (12 atoms, 240 k-points, 5 steps): 2.0 min on 4 vCPUs (AMD EPYC 7R43).", "Our DFT code, r²SCAN relaxation (12 atoms, 540 k-points, 5 steps): 4 s on one H100 GPU.", "Our DFT code, r²SCAN single point with band energies (12 atoms, 288 k-points, bands at 314 k-points): 15 s on 16 vCPUs (AMD EPYC).", "Our DFT code, r²SCAN single point with density of states (12 atoms, 120 k-points, 960-point k-mesh for the density of states): 30 s on 4 vCPUs (AMD EPYC 9R14).", "Our DFT code, r²SCAN+SOC single point with density of states (12 atoms, 120 k-points, 960-point k-mesh for the density of states): 51 s on 16 vCPUs (Intel Xeon).", "Together these used 57 vCPU-minutes and 4 s of an H100."]}}